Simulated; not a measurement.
{"formula": "LiAg2PS4", "space_group": "I-42m", "property": "point defect", "of": {"defect": "Ag on Li's site"}, "method": {"name": "r²SCAN supercell at one k-point, searched from several starting structures in PBEsol, corrected for its size, and set against HSE06's band edges", "program": "VASP 6.6.1, with our DFT code for the band edges and the permittivity, and pydefect 0.10.1 for the correction"}, "notes": ["Charges from +2 to −2 were calculated, in a supercell of 48 atoms whose images lie 10.4 Å apart. There, at one mean-value k-point, away from Γ, VASP relaxed 17 defect structures with PBEsol, and then, with r²SCAN, the best at each charge that the defect held. A relaxation stops, often at its first step in the second functional, once it is predicted to gain under 4 meV more in the first or 8 meV in the second, and that gain is counted. One that runs out of steps may have up to 50 meV left. The size correction (after Kumagai and Oba) uses a static permittivity of 8.2 to 8.6 by axis.", "Where Ag has a partly filled d or f shell, its levels are less sure, since r²SCAN misplaces such a shell.", "An electron that might trap itself beside it wasn't sought. Only the nearest neighbours are listed, so longer bonds may be left out.", "The remaining notes are on the crystal's structure and ground state.", "r²SCAN puts Cu's and Ag's filled d levels too high, so such a compound's gap is typically 0.6 to 1.1 eV too narrow, and can close."], "caution": "Some of these results are doubtful; see the notes after them.", "values": {"stable_charges": null, "transition_levels": null, "formation_energy_with_fermi_level_at_valence_band_top_eV": null, "formation_energy_with_fermi_level_in_mid_gap_eV": null}, "structure": {"cell": {"a": 5.605, "c": 10.832}, "sites": [["Li", "2a", 0, 0, 0], ["Ag", "4d", 0, 0.5, 0.25], ["P", "2b", 0, 0, 0.5], ["S", "8i", 0.2147, 0.2147, 0.393]], "relaxed_in": "r²SCAN", "starting_structure": "a calculated one from the Open Quantum Materials Database"}, "ground_state": {"method": "r²SCAN", "program": "our DFT code", "energy_above_hull_meV_per_atom": 22, "magnetic_order": "none"}, "notes_on_the_results": {"notes": ["The band edges are HSE06's, by our DFT code, 2.8 eV apart. Aligned by the mean electrostatic potential, HSE06's valence-band top lies 0.50 eV below r²SCAN's, and its conduction-band bottom 0.26 eV above r²SCAN's, whose gap is 2.01 eV with the supercell's settings. Unless it is said below, a deep level stays put while those edges move, so its depth changes by that edge's shift.", "The defect's levels aren't settled, since at a charge of −2 the whole cell rearranged. Started from the same rearrangement, the perfect supercell gains nothing that matters in PBEsol, so the rearrangement is the defect's own, and reaches too far for this cell.", "The study goes on without counting those runs of the defect, so none of the numbers below is settled. That leaves no calculated state at a charge of −2, though one there may be stable. It may lie far lower, so any formation energy below may be far too high, and any charge beyond those that were calculated is a guess. The states that are counted give no level in the gap.", "At a charge of 0, it has 4 S at 2.61 Å, where Li had 4 S at 2.54 Å.", "Formation energy, not settled: −0.04 eV with the Fermi level in mid-gap (−0.04 eV at the valence-band top and −0.04 eV at the conduction-band bottom), under the conditions of growth that favour the defect most, with chemical potentials, counted from the elements at 0 K, of 0.00 eV for Ag and −2.20 eV for Li, in equilibrium with solid Ag₃PS₄ from the Materials Project and solid Li₂AgPS₄ (structure by analogy). Where the energy is below zero, the defect would form until it had moved the Fermi level. These energies put the crystal 22 meV per atom above its competing phases of other formulas, which is within the functional's error, so it is taken as level with them, which narrows the chemical potentials' range or fixes them.", "These further numbers aren't settled. A state at a charge of −2 isn't counted, since the whole cell rearranged. If it is counted, then by r²SCAN's own states, at 0 and −2, (0/−2) lies 0.29 eV below the conduction-band bottom."], "on_the_method": {"known_error": "This sort of defect wasn't checked systematically, but donors' levels deeper than 0.1 eV were 0.4 eV from measured ones on average, and anion vacancies' 0.6 eV; formation energies were 0.5 eV off for Schottky and Frenkel pairs, nearly all in halides, and a like calculation of neutral oxygen vacancies was 0.8 eV off."}}, "run_times": {"this_property": ["Our DFT code, r²SCAN single point (8 atoms, 75 k-points): 4 s on 4 vCPUs (AMD EPYC).", "Our DFT code, HSE06 single point with band energies (8 atoms, 75 k-points, bands at 3 k-points): 31 s on 16 vCPUs (AMD EPYC).", "Our DFT code, r²SCAN single point with band energies (8 atoms, 5×5×5 k-mesh, bands at 4 k-points): 5 s on 4 vCPUs (AMD EPYC).", "Our DFT code, r²SCAN DFPT Γ-point phonons, permittivity and Born charges with their ground state (8 atoms, 5×5×5 k-mesh, further k-points of its own for the field's response): 17 s on 16 vCPUs (AMD EPYC).", "pydefect, finite-size charge corrections, 15 runs: 2 to 3 s each on 4 vCPUs (AMD EPYC), summing to 41 s.", "Its runs, timed or not, include those on the perfect crystal, and any on an element, but not those behind its hull of competing phases."]}}